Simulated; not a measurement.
{"material": "amorphous SiO₂/largely crystalline HfO₂ with an oxide layer of 50% Hg and 50% Lu", "family": "dipole layers between amorphous silica and largely crystalline hafnia", "design": {"dopant": "Lu", "codopant": "Hg", "share": 50}, "added_cations_1e14_per_cm2": {"Hg": 3.63, "Lu": 3.63}, "method": "Learned potentials made this structure. NEP89 quenched the two films, and PET-MAD relaxed them, and then, with every mass set to 25 u, melted the middle of the stack at 5000 K, held it at 3200 K for 4.5 ps, cooled it to 1400 K in 9 ps and then to 100 K, and relaxed it. r²SCAN at 500 eV (PAW, Γ point, dipole correction) then relaxed it for up to 12 steps, towards 0.12 eV/Å. Atoms tagged 0 stayed where the potentials put them, and those tagged 2 moved as one body. The undoped stacks' and crystalline oxides' values were calculated beforehand in the DFT code, with the same PAW files. A threshold shift is the vacuum step of a blank, which is the same stack with a layer of HfO₂, less this stack's.", "check_against_measurements": "This method missed its check: for six elements, differences between mean shifts were 0.32 V off, where 0.25 was allowed and predicting no change gives 0.44. That supports a large change's direction, and not its size. The other quantities are unchecked. No measured shift was compared for Hg. No measured shift was compared for Lu.", "limits": "There is no silicon channel, gate metal or fixed charge, and the layer was put at the interface by hand. The potentials have no explicit long-range electrostatics. PET-MAD's energies favour large dipoles more than r²SCAN's do, so it probably exaggerates differences between layers. The slab's free faces can set its gap. The melt's height is fixed by an assumed volume for each oxide, which the added thickness mostly repeats.", "note": "This is one small glass. Its step scatters from glass to glass by 0.6 to 1.2 V, depending on the layer, so only the mean of many is a prediction. A state's shares are as the DFT code divides it among the atoms, and another division would give other shares.", "zero_of_the_shifts": "The blank only adds HfO₂ to HfO₂, which should shift nothing, yet its vacuum step lies 0.26 ± 0.05 V from that of the stack with no layer, for an unknown cause. So the zero of these shifts is unsure by about that much, and those from the blank were mostly more negative than the measured ones.", "left_out_of_the_mean_because": "the gap was under 0.2 eV", "r2SCAN": {"vacuum_step_hafnia_less_silica_eV": -1.267, "slab_gap_eV": 0.008, "highest_filled_state_shares": {"O": 0.87, "Si": 0.01, "Hf": 0.02, "Hg": 0.04, "Lu": 0.05}, "lowest_empty_state_shares": {"O": 0.88, "Si": 0.01, "Hf": 0.02, "Hg": 0.07, "Lu": 0.02}, "threshold_shift_V": -0.318, "largest_force_left_eV_per_angstrom": 0.083, "dopants": {"Hg": {"effective_coordination_number": 2.19, "oxygen_bond_angstrom": 2.156, "share_of_its_oxygens_on_Si": 0.71, "share_of_its_oxygens_on_Hf": 0.14}, "Lu": {"effective_coordination_number": 5.1, "oxygen_bond_angstrom": 2.179, "share_of_its_oxygens_on_Si": 0.35, "share_of_its_oxygens_on_Hf": 0.59}}, "Si_O_Si_bridges": 43, "oxygens_on_one_Si": 11, "O_O_bonds": 0}, "structure_from_the_learned_potentials": {"cell_angstrom": [10.5, 10.5, 29.0], "elements": "O O Si O O O O Si O O O Si O O O Si O Si Si O O O O O O O Si O Si Si O O O Si O O Si O Si O Si O O O O Si O O Si O Si O O O O Si O O Si O O Si Si O O Si Si O Si Si O O O Hf O Hf O Hf Hf Hf Hf Hf O O O O O Hf O O O O O O O Hf O Hf O Hf O Hf O O Hf O Hf O Hf O O O Hf O O O O Hf O O O O O Hf O Hf Hf O O O Hf O Hf O O O O Hf O Hf O O O O Hg O O Lu O Hg Lu O Lu Hg Lu O O O Hg O O O", "tags": "011101100111100111110100110110010101000001100110000011000111101100001101111222121222221211121211222122211122121111222122121211211211111122222121111111111111111111", "positions_angstrom": [[8.967, 6.445, 8.357], [0.521, 9.066, 16.218], [2.664, 3.5, 11.94], [5.196, 6.665, 9.934], [9.405, 0.626, 8.243], [8.151, 1.535, 15.527], [9.188, 4.89, 10.444], [9.169, 3.607, 6.488], [5.308, 5.463, 5.53], [5.058, 6.596, 12.713], [7.684, 10.162, 10.066], [7.391, 8.994, 11.167], [3.381, 7.887, 11.257], [7.286, 8.563, 8.121], [1.901, 3.538, 7.77], [1.284, 1.66, 14.036], [10.019, 0.123, 10.957], [2.025, 4.355, 9.182], [9.265, 10.268, 9.603], [2.471, 9.651, 9.733], [4.008, 9.13, 7.61], [3.612, 4.732, 9.309], [6.119, 5.39, 7.962], [0.86, 5.498, 9.031], [3.784, 0.057, 11.656], [8.282, 1.26, 12.691], [3.455, 10.267, 8.606], [6.599, 2.801, 13.807], [2.726, 9.37, 11.308], [6.698, 5.622, 6.41], [3.082, 10.198, 5.448], [2.048, 2.966, 13.342], [2.336, 0.606, 7.782], [9.571, 0.202, 12.59], [7.866, 4.524, 6.063], [0.287, 1.356, 12.805], [9.377, 0.523, 6.616], [7.292, 7.122, 6.055], [1.704, 3.716, 6.168], [3.676, 7.601, 5.315], [1.979, 0.696, 6.187], [2.563, 0.649, 14.358], [5.826, 8.753, 11.472], [3.804, 6.419, 7.494], [4.608, 0.813, 9.128], [3.766, 5.961, 13.563], [6.031, 1.408, 11.463], [8.884, 2.026, 6.164], [8.414, 7.812, 9.032], [9.402, 3.874, 8.074], [4.685, 5.792, 8.685], [0.396, 0.261, 6.039], [9.08, 3.781, 14.171], [1.659, 3.672, 10.632], [2.661, 4.949, 5.605], [9.754, 5.168, 8.978], [0.123, 4.007, 5.806], [3.16, 4.973, 12.389], [6.701, 1.402, 12.953], [2.655, 7.088, 13.94], [7.836, 7.558, 10.51], [7.172, 8.71, 6.487], [7.863, 2.98, 14.897], [3.82, 2.584, 11.251], [8.358, 9.813, 6.118], [4.127, 9.036, 5.993], [3.829, 6.07, 5.912], [2.122, 2.226, 5.611], [4.905, 7.413, 11.334], [4.562, 1.213, 10.819], [5.762, 9.239, 5.821], [9.716, 8.767, 9.137], [9.335, 4.794, 18.083], [7.697, 3.553, 18.196], [4.631, 2.307, 16.746], [3.99, 9.592, 22.151], [0.489, 5.711, 23.631], [2.238, 1.755, 23.254], [3.829, 3.336, 18.202], [7.486, 4.348, 22.161], [5.732, 6.011, 19.523], [2.239, 7.008, 23.259], [9.229, 5.758, 21.679], [7.491, 8.156, 23.685], [9.226, 0.507, 21.668], [0.488, 8.153, 23.681], [0.526, 7.153, 19.82], [0.488, 4.345, 22.156], [7.536, 9.879, 19.949], [7.925, 9.278, 16.195], [7.15, 6.819, 14.752], [5.741, 8.478, 21.87], [2.216, 9.98, 18.105], [2.237, 5.757, 21.675], [9.255, 7.577, 18.05], [0.571, 8.642, 18.251], [7.486, 2.903, 23.683], [7.488, 9.594, 22.151], [9.235, 3.232, 21.867], [9.242, 6.177, 19.563], [9.238, 8.478, 21.867], [0.487, 9.593, 22.152], [7.483, 0.461, 23.625], [0.519, 4.628, 20.062], [7.498, 8.664, 18.071], [7.25, 1.9, 19.322], [9.234, 1.757, 23.253], [5.737, 3.231, 21.869], [2.237, 0.763, 19.559], [5.74, 5.76, 21.677], [3.994, 9.872, 20.044], [2.15, 7.387, 17.906], [0.518, 3.406, 18.478], [2.107, 2.193, 18.066], [3.99, 0.458, 23.624], [2.24, 3.228, 21.864], [0.489, 2.901, 23.676], [9.221, 0.846, 19.546], [5.736, 0.508, 21.665], [3.989, 8.152, 23.681], [7.52, 4.599, 19.976], [2.239, 8.478, 21.867], [4.072, 7.11, 19.604], [5.74, 7.007, 23.264], [4.126, 1.877, 19.57], [9.558, 0.096, 15.876], [5.736, 1.754, 23.254], [7.364, 3.945, 16.135], [5.713, 4.564, 18.032], [0.48, 0.46, 23.624], [5.698, 0.572, 19.575], [8.289, 9.287, 12.451], [2.281, 6.076, 19.488], [9.4, 10.166, 17.982], [9.338, 2.306, 18.029], [0.454, 9.893, 20.017], [7.485, 5.711, 23.641], [9.237, 7.008, 23.263], [3.985, 2.9, 23.683], [3.988, 4.344, 22.158], [2.235, 0.505, 21.671], [0.459, 1.931, 19.917], [3.988, 5.71, 23.633], [3.981, 4.597, 20.015], [8.955, 6.684, 13.799], [1.582, 9.235, 12.405], [5.908, 0.31, 13.895], [3.942, 8.636, 17.98], [0.463, 1.642, 15.431], [0.69, 7.133, 12.679], [2.026, 9.046, 14.746], [7.414, 7.158, 19.715], [4.411, 0.718, 15.439], [9.273, 4.01, 12.2], [5.987, 5.646, 16.049], [2.208, 4.666, 18.014], [3.86, 9.24, 15.852], [5.772, 9.967, 17.945], [6.651, 8.852, 14.413], [9.948, 9.921, 14.019], [5.94, 7.235, 17.61], [4.338, 5.3, 14.897]]}, "structure_after_r2SCAN": {"cell_angstrom": [10.5, 10.5, 29.0], "elements": "O O Si O O O O Si O O O Si O O O Si O Si Si O O O O O O O Si O Si Si O O O Si O O Si O Si O Si O O O O Si O O Si O Si O O O O Si O O Si O O Si Si O O Si Si O Si Si O O O Hf O Hf O Hf Hf Hf Hf Hf O O O O O Hf O O O O O O O Hf O Hf O Hf O Hf O O Hf O Hf O Hf O O O Hf O O O O Hf O O O O O Hf O Hf Hf O O O Hf O Hf O O O O Hf O Hf O O O O Hg O O Lu O Hg Lu O Lu Hg Lu O O O Hg O O O", "tags": "011101100111100111110100110110010101000001100110000011000111101100001101111222121222221211121211222122211122121111222122121211211211111122222121111111111111111111", "positions_angstrom": [[8.967, 6.445, 8.357], [0.861, 9.322, 16.085], [2.785, 3.557, 11.867], [5.207, 6.736, 9.88], [9.405, 0.626, 8.243], [8.372, 1.699, 15.466], [9.136, 4.917, 10.42], [9.169, 3.607, 6.488], [5.308, 5.463, 5.53], [5.273, 6.557, 12.616], [7.758, 10.191, 10.08], [7.457, 9.024, 11.164], [3.483, 7.936, 11.334], [7.286, 8.563, 8.121], [1.901, 3.538, 7.77], [1.538, 1.702, 13.987], [10.17, 0.126, 10.892], [2.032, 4.37, 9.162], [9.329, 10.262, 9.58], [2.528, 9.676, 9.799], [4.008, 9.13, 7.61], [3.615, 4.752, 9.325], [6.119, 5.39, 7.962], [0.86, 5.498, 9.031], [3.94, 0.115, 11.667], [8.479, 1.355, 12.524], [3.455, 10.267, 8.606], [6.936, 3.012, 13.645], [2.851, 9.44, 11.368], [6.698, 5.622, 6.41], [3.082, 10.198, 5.448], [2.184, 3.019, 13.27], [2.336, 0.606, 7.782], [9.695, 0.232, 12.485], [7.866, 4.524, 6.063], [0.523, 1.264, 12.8], [9.377, 0.523, 6.616], [7.292, 7.122, 6.055], [1.704, 3.716, 6.168], [3.676, 7.601, 5.315], [1.979, 0.696, 6.187], [2.84, 0.768, 14.378], [5.9, 8.808, 11.496], [3.804, 6.419, 7.494], [4.608, 0.813, 9.128], [4.04, 5.93, 13.522], [6.148, 1.533, 11.384], [8.884, 2.026, 6.164], [8.414, 7.812, 9.032], [9.402, 3.874, 8.074], [4.685, 5.792, 8.685], [0.396, 0.261, 6.039], [9.5, 3.767, 14.11], [1.702, 3.707, 10.637], [2.661, 4.949, 5.605], [9.754, 5.168, 8.978], [0.123, 4.007, 5.806], [3.301, 5.015, 12.358], [6.918, 1.591, 12.814], [2.976, 7.07, 13.984], [7.862, 7.576, 10.526], [7.172, 8.71, 6.487], [8.168, 3.132, 14.777], [3.914, 2.634, 11.178], [8.358, 9.813, 6.118], [4.127, 9.036, 5.993], [3.829, 6.07, 5.912], [2.122, 2.226, 5.611], [5.009, 7.449, 11.302], [4.666, 1.259, 10.773], [5.762, 9.239, 5.821], [9.731, 8.752, 9.135], [9.741, 5.029, 17.889], [8.102, 3.801, 18.01], [5.148, 2.487, 16.718], [4.41, 9.879, 21.973], [0.909, 5.998, 23.453], [2.657, 2.042, 23.076], [4.251, 3.597, 18.061], [7.906, 4.635, 21.983], [6.136, 6.256, 19.371], [2.659, 7.295, 23.081], [9.648, 6.045, 21.501], [7.91, 8.443, 23.508], [9.646, 0.794, 21.49], [0.908, 8.441, 23.504], [0.948, 7.422, 19.641], [0.908, 4.632, 21.978], [7.924, 10.158, 19.793], [8.22, 9.436, 16.062], [7.385, 7.096, 14.568], [6.161, 8.765, 21.692], [2.653, 10.24, 17.89], [2.657, 6.044, 21.498], [9.661, 7.815, 17.902], [0.964, 8.896, 18.111], [7.906, 3.19, 23.505], [7.908, 9.881, 21.973], [9.655, 3.519, 21.689], [9.67, 6.403, 19.392], [9.657, 8.765, 21.689], [0.907, 9.88, 21.974], [7.902, 0.748, 23.447], [0.922, 4.906, 19.862], [7.895, 8.885, 18.024], [7.668, 2.179, 19.171], [9.654, 2.044, 23.075], [6.156, 3.518, 21.692], [2.647, 1.03, 19.386], [6.159, 6.047, 21.499], [4.398, 10.152, 19.843], [2.575, 7.656, 17.717], [0.915, 3.653, 18.284], [2.526, 2.443, 17.861], [4.41, 0.745, 23.446], [2.66, 3.515, 21.686], [0.908, 3.188, 23.498], [9.614, 1.128, 19.394], [6.155, 0.795, 21.488], [4.408, 8.44, 23.503], [7.941, 4.882, 19.774], [2.658, 8.765, 21.689], [4.469, 7.374, 19.474], [6.16, 7.294, 23.086], [4.512, 2.168, 19.449], [9.8, 0.28, 15.81], [6.156, 2.041, 23.076], [7.714, 4.184, 15.956], [6.109, 4.802, 17.879], [0.9, 0.747, 23.446], [6.099, 0.878, 19.409], [8.414, 9.336, 12.408], [2.686, 6.326, 19.333], [9.705, 10.365, 17.863], [9.737, 2.533, 17.836], [0.884, 10.178, 19.81], [7.905, 5.998, 23.463], [9.657, 7.295, 23.085], [4.405, 3.187, 23.505], [4.408, 4.632, 21.98], [2.655, 0.792, 21.493], [0.87, 2.206, 19.722], [4.408, 5.997, 23.455], [4.393, 4.876, 19.828], [9.204, 6.999, 13.572], [1.803, 9.306, 12.561], [6.148, 0.551, 13.835], [4.405, 8.873, 17.883], [0.707, 1.766, 15.368], [1.1, 6.95, 12.685], [2.45, 9.08, 14.716], [7.827, 7.427, 19.573], [4.722, 0.933, 15.42], [9.475, 4.161, 12.177], [6.324, 5.857, 15.912], [2.617, 4.925, 17.842], [4.357, 9.351, 15.693], [6.182, 10.219, 17.796], [6.753, 9.074, 14.406], [9.989, 10.02, 13.954], [6.317, 7.466, 17.492], [4.688, 5.252, 14.814]]}, "run_times": ["melt and quench of 2 cells with the learned potential PET-MAD, 64 runs (162 atoms): 2,402 to 5,779 s each on 4 vCPUs (AMD EPYC, Intel Xeon).", "r²SCAN relaxation, 122 runs (162 atoms): 155 to 1,559 s each on 16 vCPUs (AMD EPYC, Intel Xeon).", "HSE06 single point, 3 runs (162 atoms): 502 to 911 s each on 16 vCPUs (AMD EPYC, Intel Xeon)."]}